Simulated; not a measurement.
{"formula": "ZrGeO4", "space_group": "I4_1/a", "property": "vacancy", "of": {"defect": "O vacancy", "charge": 0}, "method": {"name": "r²SCAN supercell, relaxed in a fixed cell", "program": "dft", "known_error": "In 25 pure metals the vacancy's energy was 0.3 eV from the measured one on average and up to 1.1 eV off, and O's in twelve oxides 0.8 eV and up to 1.9; no alloy or metallic compound was checked, and of magnetic compounds only two oxides, whose O vacancies were 0.3 and 0.9 eV too high."}, "notes": ["It is in a supercell of 108 atoms that repeats every 10.6 Å.", "In the compound the chemical potential of O is at most its element's, and wherever it is lower, the vacancy costs less by as much.", "Only the neutral defect was calculated, though in a crystal with a gap a charged one may cost less.", "The remaining notes are on the crystal's structure and ground state.", "The gap in r²SCAN is typically 20 to 30% too narrow, by our tests."], "values": {"formation_energy_with_its_atom_put_in_its_element_eV": 4.4, "the_same_with_no_atom_moved_eV": 5.26, "element_as": "O₂ molecules", "change_of_net_moment_muB": 0.0}, "structure": {"origin_choice": 2, "cell": {"a": 4.873, "c": 10.594}, "sites": [["Zr", "4a", 0, 0.25, 0.125], ["Ge", "4b", 0, 0.25, 0.625], ["O", "16f", 0.1721, 0.0165, 0.2934]], "relaxed_in": "r²SCAN", "starting_structure": "a measured one from the Crystallography Open Database"}, "ground_state": {"method": "r²SCAN", "program": "dft", "energy_above_hull_meV_per_atom": 0, "magnetic_order": "none"}, "notes_on_the_results": {"notes": ["Relaxing moves the nearest atom, Ge, by 0.30 Å inwards.", "The crystal's gap in r²SCAN is 4.60 eV, and the vacancy leaves 2.0 electrons in it, about 1.2 eV above the valence band. Its empty levels lie down to about 0.1 eV under the conduction band.", "A learned potential (PET-OMat) gave DFT its first guess, and found no other low minimum by pushing the atoms around this vacancy. From the undistorted crystal, DFT reached the same energy."]}, "run_times": {"this_property": ["The learned potential PET-OMat, relaxations of a supercell with a vacancy (107 atoms, 1 defect position): 73 s on 16 vCPUs (AMD EPYC).", "r²SCAN relaxation in a fixed cell, 3 runs (4 k-points): from 88 s (107 atoms, 5 steps) to 4.9 min (107 atoms, 7 steps) on 16 vCPUs, summing to 7.9 min.", "r²SCAN single point, 6 runs (107 atoms): from 30 s (4 k-points) to 89 s (3×3×3 k-mesh) on 16 vCPUs (AMD EPYC), summing to 6.8 min.", "r²SCAN single point, 2 runs (12 atoms): 2 s (36 k-points) and 5 s (243 k-points) on 4 vCPUs (AMD EPYC).", "Together these used 4.3 vCPU-hours.", "Its runs, timed or not, include those on the perfect crystal, but not any shared ones behind its element's energy."]}}